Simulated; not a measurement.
{"subject": "Segregation of H to the coincidence interface of Cu(111) with two sheets of graphene", "series": ["Guests at the coincidence interface of Cu(111) with two sheets of graphene, in which the guest changes", "H at the interfaces of Cu (fcc), in which the other material or the faces that meet changes"], "method": "Plane-wave PAW r²SCAN+rVV10, at a cutoff of 510 eV, with no spin–orbit coupling, zero-point energy or entropy. The periodic cell has 136 sites and one guest for every 0.66 nm² of the interface, 8.7 Å from its images. Its size is fixed, and its second interface, whose atoms are held, is 15.5 Å away across the Cu. The learned potential PET-MAD proposed forms at the interface from 64 starts. r²SCAN+rVV10 relaxed 11 of those forms, mostly the likeliest to be lowest. The perfect crystal, in a cell of 108 sites, was searched likewise. The starts had the guest both on sites and in holes, and an atom that it replaces goes to the perfect crystal. A guest beside a vacancy wasn't tried, and a large one may lie lower there. Nor was it tried on the sites of the C or inside that, where it may lie lower. Relaxations ran to 0.015 eV/Å, looser than the program's default, on 6 k-points with a Gaussian smearing of 0.25 eV. Each energy is a single point on 36 k-points, at a smearing of 0.15 eV, with a search for lower electronic states, extrapolated to no smearing. In those the program solves a few k-points and interpolates to the rest, which isn't its default, and the search's trials take a coarser mesh. The other cells' meshes are about as dense. The other methods are such single points on r²SCAN+rVV10's lowest structures, scaled to their own volume of Cu: rev-vdW-DF2 (480 eV, lengths × 1.0138) and RPBE+D4 (480 eV, lengths × 0.998). Neighbours are an element's atoms up to 1.25 times as far as its nearest. A segregation energy is a form's energy less that of the guest's lowest form in the perfect crystal, so a negative one means that the interface binds it. Whether the guest would dissolve or precipitate isn't tested.", "known_errors": "In our tests on 6 cases at interfaces, twice the area moved the lowest segregation energy by 0.04 eV on average (8% of the mean size, and at most 0.11 eV), and the change in the work of separation by 0.07 eV on average (8% of the mean size, and at most 0.18 eV). Harder searches on other potentials found a form over 0.05 eV lower, in the bulk or at the interface, in none of 20 random cases, and on the faces in 4 of 20. None of those tests had a compound wire or SiO2. ", "lab_check": "Too few measurements could be compared to pass or fail our segregation energies at interfaces. Against the only one, a loosely measured enthalpy at Al's interface with Al₂O₃, r²SCAN bound the guest too weakly, by 57% of the measured size.", "clean_interface": {"method": "r²SCAN+rVV10", "surface_cells_of_wire_and_partner": [12, 13], "angle_between_their_shortest_lattice_vectors_deg": 16.1, "wire_strain_percent": 0, "partner_principal_strains_percent": [-1.5, -1.5], "wire_thickness_A": 15.5, "partner_thickness_A": 6.6, "wire_atoms_in_a_full_layer": 12, "wire_atoms_added_at_the_interface": 0, "wires_outer_layers": [{"atoms": 12, "spacing_from_the_partners_first_layer_A": 3.26}], "pairs_across_the_interface": {"Cu-C": {"shortest_A": 3.28}}, "work_of_separation_J_m2": 0.49, "work_of_parting_one_layer_within_the_wire_J_m2": 3.25, "found_by": "learned potentials' searches over translations and the number of the wire's atoms, with the lowest forms relaxed in r²SCAN+rVV10. The orientation and termination were chosen, and the interface was kept sharp."}, "in_the_perfect_crystal": [{"form": "interstitial", "r²SCAN+rVV10": {"nearest_site_of_the_clean_cell_A": 1.78, "guest_to_neighbours_A": {"Cu": [1.82, 1.82, 1.82, 1.82, 1.82, 1.82]}, "guest_Voronoi_volume_A3": 6.0, "largest_move_of_the_host_A": 0.04, "guest_Bader_charge_e": -0.27, "guest_Hirshfeld_moment_muB": 0.0}, "rev-vdW-DF2": {"guest_Hirshfeld_moment_muB": 0.0}, "RPBE+D4": {"guest_Hirshfeld_moment_muB": 0.0}}, {"form": "interstitial", "r²SCAN+rVV10": {"nearest_site_of_the_clean_cell_A": 1.54, "guest_to_neighbours_A": {"Cu": [1.63, 1.63, 1.63, 1.63]}, "guest_Voronoi_volume_A3": 6.9, "largest_move_of_the_host_A": 0.09, "guest_Bader_charge_e": -0.3, "guest_Hirshfeld_moment_muB": 0.0, "above_the_lowest_eV": 0.23}}], "at_the_interface": [{"form": "interstitial, 0.7 Å from the plane", "such_places_per_nm2": 1.52, "r²SCAN+rVV10": {"nearest_site_of_the_clean_cell_A": 1.69, "guest_to_neighbours_A": {"Cu": [1.7, 1.7, 1.7]}, "guest_Voronoi_volume_A3": 10.1, "largest_move_of_the_host_A": 0.07, "guest_Bader_charge_e": -0.3, "guest_Hirshfeld_moment_muB": 0.0, "segregation_energy_eV": -0.68}, "rev-vdW-DF2": {"guest_Hirshfeld_moment_muB": 0.0}, "RPBE+D4": {"guest_Hirshfeld_moment_muB": 0.0}}, {"form": "interstitial, 0.8 Å from the plane", "such_places_per_nm2": 4.56, "r²SCAN+rVV10": {"nearest_site_of_the_clean_cell_A": 1.68, "guest_to_neighbours_A": {"Cu": [1.7, 1.7, 1.71]}, "guest_Voronoi_volume_A3": 10.3, "largest_move_of_the_host_A": 0.11, "guest_Bader_charge_e": -0.3, "guest_Hirshfeld_moment_muB": 0.0, "segregation_energy_eV": -0.67}}, {"form": "interstitial, 0.8 Å from the plane", "such_places_per_nm2": 4.56, "r²SCAN+rVV10": {"nearest_site_of_the_clean_cell_A": 1.69, "guest_to_neighbours_A": {"Cu": [1.7, 1.7, 1.71]}, "guest_Voronoi_volume_A3": 10.3, "largest_move_of_the_host_A": 0.11, "guest_Bader_charge_e": -0.3, "guest_Hirshfeld_moment_muB": 0.0, "segregation_energy_eV": -0.67}}, {"form": "interstitial, 0.7 Å from the plane", "such_places_per_nm2": 4.56, "r²SCAN+rVV10": {"nearest_site_of_the_clean_cell_A": 1.7, "guest_to_neighbours_A": {"Cu": [1.7, 1.71, 1.71]}, "guest_Voronoi_volume_A3": 10.2, "largest_move_of_the_host_A": 0.1, "guest_Bader_charge_e": -0.3, "guest_Hirshfeld_moment_muB": 0.0, "segregation_energy_eV": -0.66}}, {"form": "interstitial, 0.8 Å from the plane", "such_places_per_nm2": 4.56, "r²SCAN+rVV10": {"nearest_site_of_the_clean_cell_A": 1.69, "guest_to_neighbours_A": {"Cu": [1.7, 1.7, 1.7]}, "guest_Voronoi_volume_A3": 10.5, "largest_move_of_the_host_A": 0.11, "guest_Bader_charge_e": -0.3, "guest_Hirshfeld_moment_muB": 0.0, "segregation_energy_eV": -0.66}}, {"form": "interstitial, 0.8 Å from the plane", "such_places_per_nm2": 1.52, "r²SCAN+rVV10": {"nearest_site_of_the_clean_cell_A": 1.69, "guest_to_neighbours_A": {"Cu": [1.7, 1.7, 1.7]}, "guest_Voronoi_volume_A3": 10.5, "largest_move_of_the_host_A": 0.12, "guest_Bader_charge_e": -0.3, "guest_Hirshfeld_moment_muB": 0.0, "segregation_energy_eV": -0.66}}], "lowest_form": {"segregation_energy_eV": {"r²SCAN+rVV10": -0.68, "rev-vdW-DF2": -0.61, "RPBE+D4": -0.59}, "agreement": "The methods agree on the sign. In r²SCAN+rVV10, rev-vdW-DF2 and RPBE+D4 the interface binds the guest. They span 0.09 eV, or 13% of the largest."}, "cohesion": {"method": "The cell is parted between its two materials by 13 Å of vacuum, with a dipole correction, and relaxed. The change in the work of separation is the guest's energy on the faces less that in its lowest form at the interface (Rice and Wang's measure), so a positive one strengthens it and a negative one embrittles it. This is ideal brittle parting, with no plasticity, and it matters only as far as the guest gathers there. r²SCAN+rVV10 relaxed 3 of the potential's forms on the faces. The two materials stay joined at the cell's second interface.", "lab_check": "This sort missed its lab check, of the sign of a guest's effect on adhesion. With the guest in the lowest form that counted on either face, r²SCAN (in some cases r²SCAN+rVV10) had the right sign in 12 of 13 cases where it lowers a measured adhesion, and in 6 of 11 where it raises one (3 of 11 before we found values on oxides' faces unsound, and stopped counting them). With the guest kept on the wire's face those were 9 of 13 and 9 of 11. Most of the measurements are loose, and a bare face can be far more reactive than a real one.", "with_the_guest_on_the_face_of_the_wire": {"form": "added, 1.0 Å beyond the outermost plane of the face of Cu", "r²SCAN+rVV10": {"guest_to_neighbours_A": {"Cu": [1.73, 1.73, 1.73]}, "largest_move_of_the_host_A": 0.18, "guest_Bader_charge_e": -0.3, "guest_Hirshfeld_moment_muB": 0.0, "change_in_work_function_eV": -0.02, "segregation_energy_eV": -0.77}, "rev-vdW-DF2": {"guest_Hirshfeld_moment_muB": 0.0}, "RPBE+D4": {"guest_Hirshfeld_moment_muB": 0.0}, "change_in_work_of_separation_eV_per_guest": {"r²SCAN+rVV10": -0.09, "rev-vdW-DF2": -0.06, "RPBE+D4": -0.13}, "at_this_coverage": {"r²SCAN+rVV10": {"J_m2": -0.02, "percent_of_the_clean_work": -4.5}}, "agreement": "The methods agree on the sign. In r²SCAN+rVV10, rev-vdW-DF2 and RPBE+D4 it lowers the work of separation of the interface. They span 0.07 eV, or 54% of the largest."}, "with_the_guest_on_the_face_of_the_other_material": {"form": "added, 1.7 Å beyond the outermost plane of the face of C", "r²SCAN+rVV10": {"guest_to_neighbours_A": {"C": [1.12]}, "largest_move_of_the_host_A": 0.58, "guest_Bader_charge_e": 0.03, "guest_Hirshfeld_moment_muB": 0.06, "change_in_work_function_eV": -0.23, "segregation_energy_eV": 1.09}, "rev-vdW-DF2": {"guest_Hirshfeld_moment_muB": 0.03}, "RPBE+D4": {"guest_Hirshfeld_moment_muB": 0.04}, "change_in_work_of_separation_eV_per_guest": {"r²SCAN+rVV10": 1.77, "rev-vdW-DF2": 1.69, "RPBE+D4": 1.66}, "at_this_coverage": {"r²SCAN+rVV10": {"J_m2": 0.43, "percent_of_the_clean_work": 87.9}}, "agreement": "The methods agree on the sign. In r²SCAN+rVV10, rev-vdW-DF2 and RPBE+D4 it raises the work of this parting, which isn't the easiest. They span 0.11 eV, or 6% of the largest."}}, "structure": {"about": "The lowest form at the interface, relaxed in r²SCAN+rVV10, in Å, from the guest outwards. The interface is normal to z.", "cell": [[7.552, 4.36, 0.0], [-7.552, 4.36, 0.0], [0.0, 0.0, 22.1]], "atoms": "H 0.00 0.00 0.00; Cu 1.26 0.73 -0.87; Cu -1.26 0.73 -0.88; Cu 0.00 -1.46 -0.88; C 1.32 0.33 2.43; C 0.93 -1.01 2.43; C 0.35 1.34 2.43; C -0.42 -1.34 2.43; C -1.01 1.00 2.43; C -1.39 -0.34 2.43; Cu 0.00 2.93 -0.90; Cu 2.53 -1.46 -0.90; Cu -2.54 -1.46 -0.91; Cu 0.00 1.46 -2.95; Cu 1.26 -0.73 -2.95; Cu -1.26 -0.73 -2.95; C 2.67 0.67 2.41; C 1.90 -2.01 2.41; C 0.74 2.68 2.41; C -0.81 -2.69 2.41; C -1.97 2.01 2.41; C -2.75 -0.67 2.40; Cu 2.51 2.91 -0.89; Cu 1.26 -3.63 -0.89; Cu -2.51 2.91 -0.90; Cu 3.77 0.72 -0.90; Cu -3.78 0.72 -0.89; Cu -1.26 -3.63 -0.90; Cu 2.50 1.45 -2.91; Cu -2.51 1.45 -2.91; Cu 0.00 -2.89 -2.91; C 3.64 -0.34 2.41; C 3.06 2.01 2.40; C 3.25 -1.68 2.40; C 2.09 3.02 2.39; C 1.51 -3.36 2.39; C -0.23 3.69 2.40; C 0.16 -3.69 2.40; C -1.59 3.35 2.40; C -2.17 -3.02 2.40; C -3.33 1.67 2.40; C -3.72 0.33 2.39; C -3.14 -2.02 2.40; Cu 1.26 3.63 -2.93; Cu 2.51 -2.91 -2.93; Cu -1.26 3.63 -2.93; Cu 3.77 -0.73 -2.93; Cu -3.78 -0.72 -2.93; Cu -2.51 -2.91 -2.93; Cu -0.01 0.00 -4.99; C 5.00 0.00 2.40; Cu 1.26 2.18 -4.98; Cu 2.51 0.00 -4.98; Cu -1.27 2.18 -4.98; Cu 1.25 -2.19 -4.98; Cu -2.53 0.00 -4.98; Cu -1.26 -2.19 -4.98; C -5.07 0.00 2.39; C -0.01 -0.01 5.67; C 0.38 1.34 5.67; C 0.96 -1.01 5.67; C -1.36 -0.34 5.67; C 1.73 1.67 5.68; C 2.31 -0.68 5.68; C -0.59 2.34 5.68; C 0.57 -2.35 5.68; C -2.33 0.67 5.68; C -1.75 -1.68 5.68; C 2.70 0.66 5.68; C -1.94 2.01 5.68; C -0.78 -2.69 5.68; Cu 3.77 2.18 -4.96; Cu -3.78 2.17 -4.96; C 2.12 3.01 5.68; C -0.20 3.68 5.68; C 3.28 -1.68 5.68; C 1.54 -3.36 5.68; C -3.69 0.33 5.68; C -3.11 -2.02 5.68; C 4.06 1.00 5.69; C -4.08 -1.01 5.69; Cu 5.03 0.00 -4.97; Cu -5.04 0.00 -4.97; Cu 1.26 0.72 -7.03; Cu -1.26 0.72 -7.03; Cu 0.00 -1.46 -7.03; C 4.64 -1.35 5.69; C -4.66 1.34 5.69; C 5.03 -0.01 5.69; Cu 0.00 2.91 -7.03; Cu 2.51 -1.46 -7.03; Cu -2.52 -1.46 -7.03; Cu 2.52 2.90 -7.03; Cu 3.77 0.73 -7.03; Cu -3.78 0.73 -7.03; C 6.38 0.33 5.69; C -6.40 -0.34 5.69; Cu 5.03 -1.45 -7.03; Cu 7.55 0.00 -4.96; Cu 1.25 0.72 8.95; Cu -1.27 0.72 8.95; Cu -0.01 -1.46 8.95; Cu 0.00 1.45 -9.08; Cu 1.26 -0.73 -9.08; Cu -1.26 -0.73 -9.08; Cu -0.01 2.90 8.95; Cu 2.51 -1.46 8.95; Cu -2.53 -1.46 8.95; Cu 6.29 0.72 -7.03; Cu -6.30 0.72 -7.02; Cu 2.51 1.45 -9.08; Cu -2.52 1.45 -9.08; Cu 0.00 -2.91 -9.08; Cu 3.77 0.72 8.94; Cu 2.51 2.90 8.94; Cu -2.53 2.90 8.94; Cu -3.78 0.72 8.94; Cu 1.26 3.63 -9.08; Cu 3.77 -0.73 -9.08; Cu -1.26 3.63 -9.08; Cu -3.78 -0.73 -9.08; Cu 5.03 1.45 -9.08; Cu -5.04 1.45 -9.08; Cu 6.29 0.72 8.94; Cu -6.30 0.72 8.94; Cu -0.01 -0.01 10.98; Cu 2.51 0.00 10.98; Cu 1.25 2.17 10.98; Cu -1.27 2.17 10.98; Cu 1.25 -2.19 10.98; Cu -1.27 -2.19 10.98; Cu -2.53 -0.01 10.98; Cu 3.77 2.17 10.98; Cu -0.01 4.35 10.98; Cu -3.79 2.17 10.98; Cu 5.03 -0.01 10.97; Cu -5.04 -0.01 10.97"}, "run_times": ["r²SCAN+rVV10 stresses of the perfect crystal, for its lattice, in the DFT code (1 atoms): 5 s on 16 vCPUs (AMD EPYC).", "relaxations with the learned potential PET-MAD, which propose the guest's sites, 4 runs (108 to 136 atoms): 80 to 383 s each on 16 vCPUs (AMD EPYC, Intel Xeon).", "r²SCAN+rVV10 relaxation, 23 runs (108 to 137 atoms): 99 to 3,500 s each on 8 vCPUs (AMD EPYC, Intel Xeon).", "r²SCAN+rVV10 single point, with a search for lower electronic states, in the DFT code, 10 runs (108 to 137 atoms): 555 to 1,613 s each on 16 vCPUs (AMD EPYC, AMD EPYC 9755, Intel Xeon, Intel Xeon 6975P-C).", "rev-vdW-DF2 stresses of the perfect crystal, for its lattice, in the DFT code (1 atoms): 6 s on 16 vCPUs (AMD EPYC).", "rev-vdW-DF2 single point, with a search for lower electronic states, in the DFT code, 4 runs (108 to 137 atoms): 297 to 481 s each on 16 vCPUs (AMD EPYC, Intel Xeon).", "RPBE+D4 stresses of the perfect crystal, for its lattice, in the DFT code (1 atoms): 6 s on 16 vCPUs (AMD EPYC).", "RPBE+D4 single point, with a search for lower electronic states, in the DFT code, 4 runs (108 to 137 atoms): 349 to 930 s each on 16 vCPUs (Intel Xeon).", "r²SCAN+rVV10 single point, with a search for lower electronic states, in the DFT code (136 atoms): 47 s on one H200.", "r²SCAN+rVV10 single point, with a search for lower electronic states, in the DFT code, 3 runs (137 atoms): 63 to 101 s each on one H100.", "rev-vdW-DF2 single point, with a search for lower electronic states, in the DFT code, 3 runs (136 to 137 atoms): 31 to 49 s each on one H100.", "RPBE+D4 single point, with a search for lower electronic states, in the DFT code, 3 runs (136 to 137 atoms): 28 to 43 s each on one H100."]}